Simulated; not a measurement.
{"formula": "Ca3YIn12", "space_group": "P4/mmm", "property": "optical response and colour of a metal", "method": {"name": "r²SCAN", "program": "dft", "known_error": "In our tests on 21 metals, its reflectance near 633 nm missed the measured one by 4 percentage points in the median, but by 19 to 28 in copper, TiN and AuAl₂, and in an earlier test by 38 in VN."}, "notes": ["The spectrum is that of independent particles, without local fields or spin–orbit coupling. The free electrons' damping isn't calculated, but taken as 0.1 eV. The transitions between bands are smeared by 0.1 eV, and their lifetimes, which would smooth peaks and dips, are left out.", "A reflectance is a flat surface's at normal incidence, and the colour is that of its mirror reflection in daylight. They and ε are means over polarisations. The film is free-standing and has that mean ε, and the sunlight is AM1.5G. The sphere is far smaller than the wavelength, and a value for a range is a mean over photon energy.", "The lowest plasmon is taken as the first energy at which ε₁ rises through zero with an ε₂ under 2, or under 5 if that zero is sharp. The strongest peak of energy loss can lie far higher. Over 8 eV ε₁ often grazes zero, so the plasmon can be many eV wide, and another zero could have counted. Its energy hasn't been tested against measurement."], "structure": {"cell": {"a": 4.663, "c": 18.642}, "sites": [["Ca", "1a", 0, 0, 0], ["Ca", "2g", 0, 0, 0.2521], ["Y", "1b", 0, 0, 0.5], ["In", "1c", 0.5, 0.5, 0], ["In", "1d", 0.5, 0.5, 0.5], ["In", "2h", 0.5, 0.5, 0.2513], ["In", "4i", 0, 0.5, 0.1257], ["In", "4i", 0, 0.5, 0.3762]], "relaxed_in": "r²SCAN", "starting_structure": "a calculated one from the Alexandria database"}, "values": {"unscreened_plasma_energy_of_free_electrons_eV": 6.26, "least_unscreened_plasma_energy_over_polarisations_eV": 5.96, "polarisation_of_plasmon_and_onset": "none, as they are those of the mean ε", "lowest_plasmon_eV": 11.67, "interband_onset_eV": null, "reflectance_percent": {"450 nm": 79, "550 nm": 81, "633 nm": 82, "650 nm": 82}, "permittivity_at_633_nm": {"ε1": -27, "ε2": 18}, "interband_ε2": {"0.5 eV": 100, "0.75 eV": 57, "1 eV": 53, "1.25 eV": 50, "1.5 eV": 39, "2 eV": 17, "3 eV": 5.8, "5 eV": 5.6}, "plasmonic_quality_−ε1/ε2_at_633_nm": 1.5, "colour_CIELAB": {"L*": 92, "a*": 0, "b*": 2, "C*": 2}, "sunlight_absorbed_by_an_opaque_piece_percent": 20, "daylight_through_a_10_nm_film_percent": 21, "width_of_hyperbolic_range_eV": 0.0, "absorption_of_a_small_sphere_in_water_um2_per_um3": {"400 to 700 nm": 11, "700 to 1350 nm": 2.2}, "mean_interband_ε2_from_800_to_2500_nm": 57}, "ground_state": {"method": "r²SCAN", "program": "dft", "energy_above_hull_meV_per_atom": 25, "magnetic_order": "none"}, "notes_on_the_results": {"notes": ["The free electrons' plasma energy is 6.26 eV (6.4 across c and 6.0 along c). With the transitions between bands, the lowest plasmon lies at 11.67 eV, where the mean ε₁ rises through zero and ε₂, with the free electrons' part, is 0.12.", "The mean ε₂ of the transitions between bands is already over 1 at 0.3 eV, the lowest energy that is looked at, so no onset is given. A clear window, in which it stays under 1 just above the plasmon, is looked for only where the plasmon lies under 5 eV.", "The absorption of a small sphere of it in water has no strong, clear peak between 0.5 and 5 eV, but rises to 96 μm² per μm³ by 5 eV. The sphere's plasmon needs ε₁ near −3.5 and a small ε₂."]}, "run_times": {"this_property": ["r²SCAN single point with independent-particle optics (16 atoms, 196 k-points, 98-point k-mesh for the optics, 234 bands, k·p interpolation between the k-points): 2.9 min on 4 vCPUs (Intel Xeon)."]}}